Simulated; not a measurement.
{"formula": "Y3Ga3AlGe2", "space_group": "P-62m", "property": "Bader charges", "method": {"name": "r²SCAN, with Bader's analysis of the density", "program": "our DFT code", "known_error": "In our tests on over 100 crystals, our DFT code's and VASP's mean charges of an element differed by 0.01 e in the median, and by about 0.3 e at most, in perchlorates, where our DFT code's match a calculation with all the electrons."}, "notes": ["A Bader charge is not an oxidation state: in a salt it's usually smaller, and in an alloy it also counts how the atoms share the space.", "Our own script averages the atoms' charges, and gives any maximum of the density on a bond between two like atoms of a non-metal or metalloid to those atoms.", "Electrons between the atoms, as in an electride, count as an atom's unless the density has a maximum there."], "values": {"mean_charges_e": {"Y": 1.54, "Ga": -0.69, "Al": 0.43, "Ge": -1.5}, "mean_basin_volumes_Å3": {"Y": 16.4, "Ga": 21.9, "Al": 14.6, "Ge": 26.5}}, "structure": {"cell": {"a": 7.163, "c": 4.109}, "sites": [["Y", "3f", 0.4042, 0, 0], ["Ga", "3g", 0.7541, 0, 0.5], ["Al", "1a", 0, 0, 0], ["Ge", "2d", "1/3", "2/3", 0.5]], "relaxed_in": "r²SCAN", "starting_structure": "a calculated one from the Alexandria database"}, "ground_state": {"method": "r²SCAN", "program": "our DFT code", "energy_above_hull_meV_per_atom": 120, "magnetic_order": "none"}, "run_times": {"this_property": ["Our DFT code, r²SCAN single point with Bader charges (9 atoms, 588 k-points): 32 s on 4 vCPUs (AMD EPYC)."]}}